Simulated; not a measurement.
{"formula": "Hf3SiN", "space_group": "Cmcm", "property": "surface energy and work function", "of": {"face": "(1 0 0)", "termination": "Hf3SiN, with Hf3SiN at 1.70 Å beneath it as cut"}, "method": {"name": "r²SCAN on a slab", "program": "dft", "known_error": "In our r²SCAN tests, work functions were 0.2 eV too low on average and up to 0.7 (37 faces of 16 crystals), and five elements' mean surface energies within 21% of measurement; compounds' are untested."}, "notes": ["The surface stress is rough: in our test on one face of a metal, it went from 0.8 to 1.9 N/m with the mesh and the thickness.", "The cut breaks 34.4 Hf–Hf (3.17 to 3.40 Å), 12.9 Hf–Si (2.67 to 2.73 Å) and 8.6 Hf–N (2.29 Å) bonds per nm², for the two new faces together.", "The slab is bare and stoichiometric. A learned potential (PET-OMat) chose its cut and starting positions, from which r²SCAN relaxed it. A reconstruction may have been missed, and no other thickness was tried.", "The values leave out spin–orbit coupling."], "values": {"surface_energy_J_per_m2": 2.57, "work_function_eV": 3.45, "tensile_surface_stress_averaged_over_directions_N_per_m": 1.8, "outer_atoms_move_out_from_slab_middle_A": {"Hf": -0.09, "Si": 0.15, "N": -0.25}}, "structure": {"cell": {"a": 3.405, "b": 10.983, "c": 8.46}, "sites": [["Hf", "4c", 0, 0.0579, 0.25], ["Hf", "8f", 0, 0.3674, 0.054], ["Si", "4c", 0, 0.7453, 0.25], ["N", "4a", 0, 0, 0]], "relaxed_in": "r²SCAN", "starting_structure": "a calculated one, made by putting other elements into a structure from the Materials Project or the Crystallography Open Database and relaxing it with the learned potential PET-OMat", "slab": {"atoms": 70, "thickness_A": 11.9, "surface_cell": {"a": 8.46, "b": 10.98, "gamma": 90.0}}}, "ground_state": {"method": "r²SCAN", "program": "dft", "energy_above_hull_meV_per_atom": 0, "magnetic_order": "none"}, "run_times": {"this_property": ["The learned potential PET-OMat, first guess at the structure, which DFT may not use (10 atoms): 8 s on 4 vCPUs (Intel Xeon).", "The learned potential PET-OMat, screening and relaxations of candidate slabs, 3 runs (at most 112 atoms): from 34 s (1 face) to 4.0 min (13 faces) on 16 vCPUs (AMD EPYC), summing to 5.2 min.", "r²SCAN relaxation in a fixed cell (50 atoms, 25 k-points, cell with vacuum, 6 steps): 6 s on one H100 GPU.", "r²SCAN relaxation in a fixed cell, 2 runs (cell with vacuum): 2.1 min (20 atoms, 121 k-points, 6 steps) and 2.4 min (70 atoms, 20 k-points, 5 steps) on 16 vCPUs (Intel Xeon).", "r²SCAN single point (50 atoms, 56 k-points, cell with vacuum): 7.4 min on 4 vCPUs (Intel Xeon Platinum 8124M).", "r²SCAN single point, 3 runs: from 46 s (20 atoms, 256 k-points, cell with vacuum) to 1.8 min (70 atoms, 35 k-points, cell with vacuum) on 16 vCPUs, summing to 3.4 min.", "r²SCAN single point, 2 runs (10 atoms): 66 s (1,456 k-points) and 2.8 min (2,048 k-points) on 4 vCPUs (Intel Xeon).", "Together these used 4.2 vCPU-hours and 6 s of an H100.", "These runs were for 3 cuts of its faces together."]}}